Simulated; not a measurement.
{"reaction": "[Au(H₂O)₄]³⁺ + CH₂N₅⁻ ⇌ [Au(CH₃N₅)(OH)(H₂O)₂]²⁺ + H₂O", "what": "Binding of CH₂N₅⁻, to give Au(III) with 1 × 5-aminotetrazolate, at a net charge of +2", "ligand": {"name": "5-aminotetrazolate", "as_a_neutral_molecule": "CH₃N₅", "SMILES_without_its_movable_protons,_and_with_its_donors_numbered": "Nc1[n-:1][n:2][n:3][n:4]1"}, "about": "An equilibrium in water at 25 °C and infinite dilution, of the sort that decides what wet etches, cleans and polishes dissolve and keep in solution. A complex here has one central atom, and is given in its lowest form found, with whatever number of bound waters that has. Ions and ligands are crossed to fill series, so many of these species would really precipitate, polymerise or react further, or form too slowly to be seen, and none of that is considered.", "series": ["Binding of CH₂N₅⁻, to give M(III) with 1 × 5-aminotetrazolate, at a net charge of +2", "Binding of L, with a charge of −1, to give Au(III) with 1 × L, at a net charge of +2", "Binding of CH₂N₅⁻, to give Au(III) with n × 5-aminotetrazolate, at a net charge of +3 − n"], "method": {"solvent": "There are two models of the water, both inside a continuum. The fuller one gives each solute 12 explicit outer waters, beyond any that are bound to its centre. The other has no outer waters. The continuum has no hydrogen bonds, and hydrates small or highly charged ions too weakly, so without outer waters a reaction that neutralises charge is often too favourable by many powers of ten.", "structures": "The learned potential OrbMol-v2, with a cheap continuum and corrections from DFT, searched the number of bound waters, the donors, the protons' places, the shape and the conformation. The lowest forms were then relaxed in B3LYP-D4 by PySCF, in C-PCM water with SMD's radii, with def2-SVP on H to F, def2-TZVP on heavier atoms (less the main groups' f functions), and diffuse functions on N, chalcogens and halogens. They were ranked by their free energy in ωB97M-V, the main method, less 8 kJ/mol for each bound water, which is our estimate of its gain from outer waters. The lowest was given outer waters, as were any close second and any likely form with one or two more bound waters, which may last only among outer ones. The lowest of those was then taken, by that method and the potential's vibrations, or by DFT's own where those were in doubt. It's used in every method. The model with no outer waters uses the form from which that cluster was begun, which needn't be its own lowest. Except under its clusters, a species is described below as it is with no outer waters.", "outer_waters": "The learned potential searched about 250 arrangements of the outer waters on that form, and B3LYP-D4 relaxed the whole of the likeliest cluster in which the solute keeps its protons and ligands. Its vibrations are from one-sided differences of DFT's forces, less the potential's estimate of their anharmonic error. A solute X has the chemical potential of X(H₂O)₁₂, less that of (H₂O)₁₂ at a twelfth of the liquid's concentration. One minimum so stands for the liquid's many arrangements. Bound waters may come off as it relaxes, which leaves more than 12 outer ones, and those further ones are subtracted at water's own chemical potential. The solute's conformation isn't searched again among the waters, so it may keep an inner hydrogen bond that they would really open. A free ligand, or an ion with only water's ligands, usually has the mean of two or three independent searches. Any CCSD(T) value with outer waters is ωB97M-V's, plus what CCSD(T) changes in the reaction without them, in which each proton is for this counted as H₃O⁺ less H₂O. There is none if a species has another form among the waters.", "free_energies": "All methods share the terms for nuclear motion: a rigid rotor with B3LYP-D4's unscaled harmonic vibrations, from differences of its forces, with Grimme's free-rotor entropy for modes under about 100 cm⁻¹. Small imaginary wavenumbers, which waters' nearly free turns often give, count as real. The terms include the spin's multiplicity and the symmetry number, which for a complex and its clusters is that of its donors on the nearest ideal polyhedron, halved if it's chiral and its ligand isn't. A linear complex has the whole molecule's, if that is larger. Other forms, conformers and orbital degeneracy aren't counted. Solutes are at 1 mol/L, and water is the pure liquid.", "energies": "Final energies are single points by PySCF, in the def2-TZVPD basis with density fitting, in SMD's continuum of water at 25 °C, with SMD18's radii for Br and I and at least 2 Å for each metal. Elements past Kr have def2's scalar-relativistic core potentials, and there is no other relativity, no spin–orbit coupling and no counterpoise correction. The second continuum is C-PCM, with 1.2 times the van der Waals radii (1.32 Å for H, and at least 2.4 Å for metals) and no surface tensions. The values in a vacuum are on the same structures. There most ions with two or more negative charges don't bind their last electrons, which only the basis holds in. CCSD(T) is a composite estimate of its basis limit in a vacuum, with ωB97M-V's solvation energy added: Hartree–Fock in quadruple zeta, MP2's correlation extrapolated from triple and quadruple zeta (both by PySCF), and Psi4's DLPNO-CCSD(T) less its local MP2 in triple zeta, with its normal cut-offs, but for a tight one on pairs and looser ones on triples. The bases are jun-cc-pV(n+d)Z for H, B to F and Al to Cl, cc-pwCVnZ for the d block, and aug-cc-pwCVnZ less its highest diffuse shell for the heavier p block, with core potentials from Cu on. The d block's outer cores and the heavier p block's d shells are correlated, and other cores are frozen. On 14 small reactions of ours, the local approximation was 0.014 eV (0.6% of their mean size) from canonical CCSD(T) on average, and at most 0.04 eV (3%), and bound every complex a little too weakly.", "water": "With outer waters, a water molecule's chemical potential is the step from (H₂O)₁₂ to (H₂O)₁₃, by the means of about 16 searches of each. Without them, it's that of one molecule in the continuum, at 55.34 mol/L.", "properties": "Charges, spins and Wiberg's bond orders are of ωB97M-V's orbitals in SMD, in intrinsic atomic orbitals that are built on the free atoms' Hartree–Fock orbitals. The frontier levels are that calculation's too, where the lowest empty one is often a diffuse state, and the dipole is about the centre of mass.", "tests": "Of 464 species that were searched again with twice the starts, 13 came out over 14 kJ/mol lower with outer waters, which is 2.5 powers of ten in a constant, and 13 as much higher. The largest fall was 25 kJ/mol. Of 925 searches of outer waters on ions that had several, 1 ended over 25 kJ/mol above their middle one, or the lower of two. Such a stray is left out, but wouldn't be noticed in a complex with a ligand, which nearly always has only one. In 189 reactions with no outer waters, ωB97M-V/def2-QZVPPD was 2.9 kJ/mol from the main method on average (4.2% of their free energies' mean size). In 189 reactions with no outer waters, ωB97M-V by Psi4 was 0.9 kJ/mol from the main method on average (1.3% of their free energies' mean size).", "runs": "The runs below include those on rival forms, whose warnings needn't apply to the forms that are used."}, "results": [{"model": "with 12 outer waters", "equation": "[Au(H₂O)₄]³⁺ + CH₂N₅⁻ ⇌ [Au(CH₃N₅)(OH)(H₂O)₂]²⁺ + H₂O", "known_error": "Against 553 binding constants that were measured, or follow from measured constants, ωB97M-V's values with 12 outer waters were 2.5 powers of ten off on average (50% of their mean size), with a mean error of +1.8. The other methods' average misses were: PBE0-D3(BJ) 3.3, r²SCAN-D4 2.9, CCSD(T) 2.5 (on 131). Between like-charged cases that differ only in the ion or the ligand, the 2741 changes were off by 67% of their measured mean size, and 92% of the 1754 of a power of ten or more had the right sign. Within one oxidation state, the 2708 changes were off by 67% of their measured mean size, and 92% of the 1736 of a power of ten or more had the right sign. The check of ωB97M-V, whose marks were 2 powers of ten, 50% and 85%, was missed. For the 270 with a ligand that we class, like this one, as binding by one donor, the mean error was +0.3, with a standard deviation of 1.9. For the 51 with this case's charges, the mean error was +0.3, with a standard deviation of 2.1. Too few have this ion or this ligand to give an error for those.", "scatter": "Independent searches of one solute's outer waters scatter by about 6 kJ/mol, which here is a standard deviation of about 1.3 in the value.", "log₁₀ K of binding": {"ωB97M-V": 17.8, "PBE0-D3(BJ)": 16.8, "r²SCAN-D4": 16.1, "CCSD(T)": 19.3}, "agreement": "The 4 methods agree in sign, and span 3.2, or 18% of ωB97M-V's value. They share the structures and the model of the water, whose errors aren't in that spread."}, {"model": "with no outer waters", "equation": "[Au(H₂O)₄]³⁺ + CH₂N₅⁻ ⇌ [Au(CH₃N₅)(OH)(H₂O)₂]²⁺ + H₂O", "known_error": "Against 553 binding constants that were measured, or follow from measured constants, ωB97M-V's values with no outer waters were 9.3 powers of ten off on average (185% of their mean size), with a mean error of +9.3. The other methods' average misses were: PBE0-D3(BJ) 10.0, r²SCAN-D4 10.1, LC-ωPBE-D3(BJ) 10.4, CCSD(T) 9.1 (on 188). Between like-charged cases that differ only in the ion or the ligand, the 2741 changes were off by 121% of their measured mean size, and 93% of the 1754 of a power of ten or more had the right sign. Within one oxidation state, the 2708 changes were off by 120% of their measured mean size, and 93% of the 1736 of a power of ten or more had the right sign. The check of ωB97M-V, whose marks were 2 powers of ten, 50% and 85%, was missed. For the 270 with a ligand that we class, like this one, as binding by one donor, the mean error was +6.9, with a standard deviation of 5.1. For the 51 with this case's charges, the mean error was +10.5, with a standard deviation of 5.4. Too few have this ion or this ligand to give an error for those.", "log₁₀ K of binding": {"ωB97M-V": 38.3, "PBE0-D3(BJ)": 41.3, "r²SCAN-D4": 40.8, "LC-ωPBE-D3(BJ)": 40.8, "CCSD(T)": 39.8}, "agreement": "The 5 methods agree in sign, and span 3.0, or 8% of ωB97M-V's value. They share the structures and the model of the water, whose errors aren't in that spread.", "in_another_continuum": {"ωB97M-V in C-PCM": 55.6}}], "free_energy's_parts_kJ_per_mol": {"ωB97M-V energy in a vacuum": -1757.6, "ωB97M-V SMD solvation": 1524.2, "B3LYP-D4 nuclear motion, with spin and symmetry": 14.6, "total with no outer waters": -218.8, "ωB97M-V change to the model with outer waters": 117.2, "total with 12 outer waters": -101.6}, "species": [{"species": "[Au(H₂O)₄]³⁺", "spin": "singlet", "spins_tried": ["singlet"], "coordination_number": 4, "shape": "square planar", "bonds_to_the_centre": [{"donor": "H₂O", "B3LYP-D4_lengths_Å": [2.005, 2.006, 2.009, 2.01], "ωB97M-V_bond_orders": [0.42, 0.42, 0.41, 0.41]}], "ωB97M-V_charges_e": {"Au": 1.64, "H₂O, on average": 0.34}, "most_positive_proton": {"on": "O", "ωB97M-V_charge_e": 0.486, "B3LYP-D4_bond_length_Å": 0.983}, "ωB97M-V_levels_eV": {"highest filled": -14.018, "lowest empty": -3.319}, "ωB97M-V_dipole_D": 3.9, "ωB97M-V_SMD_solvation_energy_kJ_per_mol": -2178.4, "CCSD_T1_diagnostic": 0.0157, "B3LYP-D4_zero_point_energy_kJ_per_mol": 276.8, "B3LYP-D4_symmetric_stretch_of_the_bonds_to_the_centre_cm⁻¹": 516, "symmetry_number": 8, "searched": {"relaxations by the learned potential": 264, "constitutions ranked by DFT": 4, "forms that DFT began to relax": 7}, "its_clusters_with_outer_waters": [{"hydrogen_bonds_given_to_the_outer_waters": 8, "hydrogen_bonds_taken_from_them": 1, "ωB97M-V_charge_on_them_e": 1.13, "B3LYP-D4_bonds_to_the_centre_Å": {"H₂O": [1.992, 2.002, 2.002, 2.007]}, "ωB97M-V_chemical_potential_less_that_with_no_outer_waters_kJ_per_mol": -177.4}, {"hydrogen_bonds_given_to_the_outer_waters": 8, "hydrogen_bonds_taken_from_them": 0, "ωB97M-V_charge_on_them_e": 1.13, "B3LYP-D4_bonds_to_the_centre_Å": {"H₂O": [1.994, 1.999, 1.999, 2.001]}, "ωB97M-V_chemical_potential_less_that_with_no_outer_waters_kJ_per_mol": -181.1}, {"hydrogen_bonds_given_to_the_outer_waters": 8, "hydrogen_bonds_taken_from_them": 1, "ωB97M-V_charge_on_them_e": 1.11, "B3LYP-D4_bonds_to_the_centre_Å": {"H₂O": [1.993, 2.0, 2.009, 2.01]}, "ωB97M-V_chemical_potential_less_that_with_no_outer_waters_kJ_per_mol": -176.1}]}, {"species": "CH₂N₅⁻", "spin": "singlet", "most_positive_proton": {"on": "N", "ωB97M-V_charge_e": 0.323, "B3LYP-D4_bond_length_Å": 1.018}, "ωB97M-V_most_negative_donor's_charge_e": -0.46, "ωB97M-V_levels_eV": {"highest filled": -8.246, "lowest empty": 1.527}, "ωB97M-V_dipole_D": 6.86, "ωB97M-V_SMD_solvation_energy_kJ_per_mol": -283.6, "CCSD_T1_diagnostic": 0.0136, "B3LYP-D4_zero_point_energy_kJ_per_mol": 131.9, "symmetry_number": 1, "searched": {"relaxations by the learned potential": 176, "constitutions ranked by DFT": 1, "forms that DFT began to relax": 3}, "its_clusters_with_outer_waters": [{"hydrogen_bonds_given_to_the_outer_waters": 1, "hydrogen_bonds_taken_from_them": 5, "ωB97M-V_charge_on_them_e": -0.41, "ωB97M-V_chemical_potential_less_that_with_no_outer_waters_kJ_per_mol": 4.0}, {"hydrogen_bonds_given_to_the_outer_waters": 1, "hydrogen_bonds_taken_from_them": 6, "ωB97M-V_charge_on_them_e": -0.39, "ωB97M-V_chemical_potential_less_that_with_no_outer_waters_kJ_per_mol": 0.6}, {"hydrogen_bonds_given_to_the_outer_waters": 2, "hydrogen_bonds_taken_from_them": 6, "ωB97M-V_charge_on_them_e": -0.38, "ωB97M-V_chemical_potential_less_that_with_no_outer_waters_kJ_per_mol": 3.7}]}, {"species": "[Au(CH₃N₅)(OH)(H₂O)₂]²⁺", "spin": "singlet", "spins_tried": ["singlet"], "coordination_number": 4, "shape": "square planar", "opposite_each_other": ["H₂O and OH", "H₂O and ring N (like atom 1) of CH₃N₅"], "bonds_to_the_centre": [{"donor": "ring N (like atom 1) of CH₃N₅", "B3LYP-D4_lengths_Å": [1.993], "ωB97M-V_bond_orders": [0.48]}, {"donor": "OH", "B3LYP-D4_lengths_Å": [1.95], "ωB97M-V_bond_orders": [0.61]}, {"donor": "H₂O", "B3LYP-D4_lengths_Å": [2.043, 2.074], "ωB97M-V_bond_orders": [0.32, 0.28]}], "ωB97M-V_charges_e": {"Au": 1.5, "CH₃N₅": 0.4, "OH": -0.39, "H₂O, on average": 0.24}, "the_ligands'_movable_protons_are_on": {"ring N (like atom 1)": 1}, "most_positive_proton": {"on": "O", "ωB97M-V_charge_e": 0.471, "B3LYP-D4_bond_length_Å": 0.979}, "ωB97M-V_levels_eV": {"highest filled": -10.268, "lowest empty": -1.924}, "ωB97M-V_dipole_D": 4.7, "ωB97M-V_SMD_solvation_energy_kJ_per_mol": -907.0, "CCSD_T1_diagnostic": 0.0161, "B3LYP-D4_zero_point_energy_kJ_per_mol": 345.9, "symmetry_number": 1, "searched": {"relaxations by the learned potential": 220, "constitutions ranked by DFT": 17, "forms that DFT began to relax": 8}, "B3LYP-D4_harmonic_wavenumbers_cm⁻¹": "40 90 131 148 164 182 205 219 227 238 276 285 315 376 458 467 481 594 606 623 669 712 732 736 770 869 894 1028 1062 1065 1075 1157 1204 1372 1481 1510 1532 1578 1587 1726 3429 3555 3560 3628 3642 3702 3710 3713", "B3LYP-D4_atoms_Å": "Au 0.000 0.000 0.000; N 1.223 -3.217 0.848; C 1.225 -2.793 -0.398; N 0.806 -1.597 -0.879; N 0.975 -1.584 -2.226; N 1.469 -2.687 -2.600; N 1.638 -3.453 -1.503; H 0.909 -2.566 1.573; H 1.565 -4.147 1.078; O 0.367 -0.703 1.782; O -0.527 0.727 -1.869; O -0.867 1.634 0.867; H 2.028 -4.396 -1.569; H 1.184 -0.257 2.079; H -0.051 0.227 -2.570; H -0.304 1.672 -1.989; H -0.911 1.530 1.840; H -0.364 2.457 0.699", "its_clusters_with_outer_waters": [{"hydrogen_bonds_given_to_the_outer_waters": 6, "hydrogen_bonds_taken_from_them": 1, "ωB97M-V_charge_on_them_e": 0.63, "B3LYP-D4_bonds_to_the_centre_Å": {"ring N (like atom 1) of CH₃N₅": [2.007], "OH": [1.971], "H₂O": [1.997, 2.033]}, "ωB97M-V_chemical_potential_less_that_with_no_outer_waters_kJ_per_mol": -67.3}], "the_first_cluster's_B3LYP-D4_atoms_Å": "Au 0.000 0.000 0.000; N 2.356 -2.563 0.056; C 1.217 -2.732 -0.599; N 0.178 -1.869 -0.710; N -0.775 -2.437 -1.491; N -0.376 -3.585 -1.860; N 0.847 -3.800 -1.332; H 2.384 -1.799 0.733; H 3.024 -3.345 0.127; O 1.019 -0.541 1.598; O -1.084 0.513 -1.641; O -0.152 1.883 0.647; H 1.390 -4.700 -1.488; H 1.512 0.248 1.884; H -0.446 0.603 -2.436; H -1.558 1.404 -1.511; H -0.404 1.980 1.625; H 0.678 2.448 0.342; O -0.115 4.297 -2.048; H -0.941 3.843 -1.749; H -0.297 5.247 -1.992; O 0.640 0.724 -3.533; H 0.589 1.618 -3.977; H 0.602 0.058 -4.236; O 2.774 1.048 -1.765; H 2.867 0.259 -1.208; H 2.059 0.825 -2.404; O 4.149 -4.818 0.152; H 5.064 -4.645 -0.184; H 4.265 -5.252 1.011; O -0.927 -0.572 3.562; H -0.189 -0.686 2.915; H -0.563 -0.839 4.420; O -2.301 2.785 -1.303; H -3.080 2.901 -1.870; H -2.628 2.865 -0.365; O -1.170 2.049 3.009; H -0.783 2.618 3.691; H -1.121 1.115 3.353; O 1.743 3.165 -0.353; H 1.192 3.661 -1.006; H 2.175 2.438 -0.872; O 2.365 -6.010 -1.532; H 3.104 -5.681 -0.959; H 2.762 -6.170 -2.402; O 0.546 3.214 -4.474; H -0.161 3.390 -5.114; H 0.275 3.687 -3.648; O -3.160 3.020 1.254; H -2.545 2.653 1.925; H -4.011 2.587 1.424; O 6.670 -4.329 -0.791; H 6.843 -3.384 -0.928; H 6.832 -4.734 -1.658"}], "run_times": ["a search by a learned potential (OrbMol-v2, with a cheap continuum), with single points by B3LYP-D4 in C-PCM water in PySCF, 3 runs (3 to 13 atoms): 18 to 96 s each on 8 vCPUs (AMD EPYC, Intel Xeon).", "relaxation of the likeliest forms by B3LYP-D4 in C-PCM water, in PySCF, 3 runs (3 to 13 atoms): 17 to 356 s each on 4 vCPUs (AMD EPYC).", "a search by a learned potential (OrbMol-v2, with a cheap continuum), with single points and forces by B3LYP-D4 in C-PCM water in PySCF (16 atoms): 75 s on 8 vCPUs (Intel Xeon).", "relaxation of the likeliest forms by B3LYP-D4 in C-PCM water, in PySCF, 2 runs (16 to 18 atoms): 182 to 408 s each on 8 vCPUs (AMD EPYC).", "vibrations by B3LYP-D4 in C-PCM water, in PySCF, 3 runs (3 to 13 atoms): 5 to 308 s each on 4 vCPUs (AMD EPYC).", "def2-TZVPD single points in PySCF, in four functionals in SMD water, and in ωB97M-V also in C-PCM and a vacuum, 9 runs (3 to 18 atoms): 11 to 774 s each on 4 vCPUs (AMD EPYC, Intel Xeon).", "a search of outer waters by a learned potential (OrbMol-v2, with a cheap continuum), 7 runs (44 to 54 atoms): 633 to 1,049 s each on 32 vCPUs (AMD EPYC, Intel Xeon).", "relaxation with outer waters by B3LYP-D4 in C-PCM water, in PySCF, 7 runs (44 to 54 atoms): 413 to 1,036 s each on 16 vCPUs (AMD EPYC, Intel Xeon).", "vibrations with outer waters by B3LYP-D4 in C-PCM water, in PySCF, 11 runs (44 to 54 atoms): 932 to 2,388 s each on 32 vCPUs (AMD EPYC, Intel Xeon).", "def2-TZVPD single points in PySCF, in three functionals in SMD water, 6 runs (44 to 49 atoms): 691 to 1,181 s each on 16 vCPUs (AMD EPYC, Intel Xeon).", "a search by a learned potential (OrbMol-v2, with a cheap continuum), with single points and forces by B3LYP-D4 in C-PCM water in PySCF (21 atoms): 505 s on 16 vCPUs (AMD EPYC).", "vibrations by B3LYP-D4 in C-PCM water, in PySCF (18 atoms): 393 s on 16 vCPUs (AMD EPYC).", "def2-TZVPD single points in PySCF, in three functionals in SMD water (54 atoms): 1,012 s on 32 vCPUs (AMD EPYC)."]}